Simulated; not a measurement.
{"series": "Exchange of NEtMe in M(NEtMe)2 with NH3, in the gas", "what_changes": "the central atom, M", "about": "These values are gathered from the members' own records, and the series may have further members that aren't given here. A pair of members is compared in the methods that have both. The methods disagree on it if two put it in opposite orders, each by more than any stated margin, and it's otherwise too close to tell if one is within that margin. Signs are counted likewise. A percentage is null where the mean size is within the margin. Agreement between methods doesn't show that they're right.", "quantities": [{"quantity": "the reaction's enthalpy at 298 K, in kJ/mol", "methods_and_checks": ["Single points, in Gaussian bases, on PBE0-D3(BJ) structures, with shared vibrational and spin–orbit terms. CCSD(T) is in a triple-zeta basis, with MP2's correction to quadruple zeta. A member may never have been made. The check that follows covers only the members that are marked as within it. On 30 measured exchange enthalpies (nearly all the mean, per ligand, of replacing all of a centre's halides, methyls or hydrides with HF or water), ωB97M-V is off by a mean of 5 kJ/mol (11%), and passes the marks that were set beforehand."], "members": [{"member": "Mg(NEtMe)2", "ωB97M-V": -4.0, "PBE0-D3(BJ)": 0.8, "r²SCAN-D4": 0.7, "ωB97M(2)": -3.0, "CCSD(T)": -1.2}, {"member": "Zn(NEtMe)2", "ωB97M-V": -3.3, "PBE0-D3(BJ)": -2.1, "r²SCAN-D4": -0.3, "ωB97M(2)": -0.8, "CCSD(T)": 3.6}, {"member": "Se(NEtMe)2", "ωB97M-V": 12.4, "PBE0-D3(BJ)": 13.6, "r²SCAN-D4": 13.7, "ωB97M(2)": 15.9, "CCSD(T)": 16.8}, {"member": "Te(NEtMe)2", "ωB97M-V": 7.9, "PBE0-D3(BJ)": 9.8, "r²SCAN-D4": 8.8, "ωB97M(2)": 11.2, "CCSD(T)": 13.0}], "agreement": {"margin": 4.0, "all methods": {"on_each_member's_sign": {"agree": 2, "disagree": 0, "too_close_to_tell": 2}, "on_each_pair's_order": {"agree": 4, "disagree": 0, "too_close_to_tell": 2}}, "PBE0-D3(BJ) against ωB97M-V": {"on_each_member's_sign": {"agree": 2, "disagree": 0, "too_close_to_tell": 2}, "on_each_pair's_order": {"agree": 4, "disagree": 0, "too_close_to_tell": 2}, "mean_difference": 2.27, "mean_absolute_difference_as_percent_of_the_mean_size": 33.0, "mean_absolute_difference_in_changes_between_members_as_percent_of_their_mean_size": 19.0}, "r²SCAN-D4 against ωB97M-V": {"on_each_member's_sign": {"agree": 2, "disagree": 0, "too_close_to_tell": 2}, "on_each_pair's_order": {"agree": 5, "disagree": 0, "too_close_to_tell": 1}, "mean_difference": 2.47, "mean_absolute_difference_as_percent_of_the_mean_size": 35.9, "mean_absolute_difference_in_changes_between_members_as_percent_of_their_mean_size": 21.7}, "ωB97M(2) against ωB97M-V": {"on_each_member's_sign": {"agree": 2, "disagree": 0, "too_close_to_tell": 2}, "on_each_pair's_order": {"agree": 5, "disagree": 0, "too_close_to_tell": 1}, "mean_difference": 2.57, "mean_absolute_difference_as_percent_of_the_mean_size": 37.3, "mean_absolute_difference_in_changes_between_members_as_percent_of_their_mean_size": 13.7}, "CCSD(T) against ωB97M-V": {"on_each_member's_sign": {"agree": 2, "disagree": 0, "too_close_to_tell": 2}, "on_each_pair's_order": {"agree": 4, "disagree": 0, "too_close_to_tell": 2}, "mean_difference": 4.8, "mean_absolute_difference_as_percent_of_the_mean_size": 69.6, "mean_absolute_difference_in_changes_between_members_as_percent_of_their_mean_size": 21.5}}}, {"quantity": "the saddle point's enthalpy over the separate reactants at 298 K, in kJ/mol", "methods_and_checks": ["Single points, in Gaussian bases, on PBE0-D3(BJ) structures, with shared vibrational and spin–orbit terms. CCSD(T) is in a triple-zeta basis, with MP2's correction to quadruple zeta. A member may never have been made. The check that follows covers only the members that are marked as within it. A check on 9 measured activation energies (of β-hydride elimination from alkyls of B, Al and Ga, and of the decay of SiH4, Si2H6 and GeH4) missed its marks, as only 5 gave a saddle in PBE0. With ωB97M-V added for such saddles, 9 of the same cases give one, and ωB97M-V is off by a mean of 10 kJ/mol (6.3%), and most on Si2H6, whose saddle lies under its products. Its changes between like molecules are 83% off, and too few are clear for a verdict. Any complex of the two reactants isn't calculated here. Where a Lewis acid meets a base such as NH3 or H2O, the barrier from their complex can be higher by 100 kJ/mol or more."], "members": [{"member": "Mg(NEtMe)2", "note": "The saddle lies below the separate reactants, which first bind to each other. In enthalpy the saddle lies below the separate products, so parting those takes more than this barrier.", "ωB97M-V": -51.2, "PBE0-D3(BJ)": -62.8, "r²SCAN-D4": -65.0, "ωB97M(2)": -50.7, "CCSD(T)": -53.2}, {"member": "Zn(NEtMe)2", "ωB97M-V": 3.7, "PBE0-D3(BJ)": -6.5, "r²SCAN-D4": -7.7, "ωB97M(2)": 4.4, "CCSD(T)": -2.1}, {"member": "Te(NEtMe)2", "ωB97M-V": 77.7, "PBE0-D3(BJ)": 61.3, "r²SCAN-D4": 54.3, "ωB97M(2)": 77.5, "CCSD(T)": 75.3}], "agreement": {"margin": 4.0, "all methods": {"on_each_member's_sign": {"agree": 2, "disagree": 1}, "on_each_pair's_order": {"agree": 3, "disagree": 0}}, "PBE0-D3(BJ) against ωB97M-V": {"on_each_member's_sign": {"agree": 2, "disagree": 0, "too_close_to_tell": 1}, "on_each_pair's_order": {"agree": 3, "disagree": 0}, "mean_difference": -12.7, "mean_absolute_difference_as_percent_of_the_mean_size": 28.8, "mean_absolute_difference_in_changes_between_members_as_percent_of_their_mean_size": 4.8}, "r²SCAN-D4 against ωB97M-V": {"on_each_member's_sign": {"agree": 2, "disagree": 0, "too_close_to_tell": 1}, "on_each_pair's_order": {"agree": 3, "disagree": 0}, "mean_difference": -16.2, "mean_absolute_difference_as_percent_of_the_mean_size": 36.7, "mean_absolute_difference_in_changes_between_members_as_percent_of_their_mean_size": 9.3}, "ωB97M(2) against ωB97M-V": {"on_each_member's_sign": {"agree": 2, "disagree": 0, "too_close_to_tell": 1}, "on_each_pair's_order": {"agree": 3, "disagree": 0}, "mean_difference": 0.333, "mean_absolute_difference_as_percent_of_the_mean_size": 1.1, "mean_absolute_difference_in_changes_between_members_as_percent_of_their_mean_size": 0.7}, "CCSD(T) against ωB97M-V": {"on_each_member's_sign": {"agree": 2, "disagree": 0, "too_close_to_tell": 1}, "on_each_pair's_order": {"agree": 3, "disagree": 0}, "mean_difference": -3.4, "mean_absolute_difference_as_percent_of_the_mean_size": 7.7, "mean_absolute_difference_in_changes_between_members_as_percent_of_their_mean_size": 2.9}}}]}